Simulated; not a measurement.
{"formula": "In2MoSbO8", "space_group": "Cmmm", "property": "infrared spectrum", "method": {"name": "r²SCAN+U (U = 2.7 eV on Mo), from the harmonic vibrations at Γ and the Born charges, with those charges from Berry phases, and with the electronic permittivity in HSE06", "program": "dft", "known_error": "In our tests of r²SCAN on 200 measured infrared and Raman lines of 41 crystals, half of the frequencies were within 1.6% and nine in ten within 7%, soft ones worst, but no intensity was compared with a measurement; none of those tests was on a magnet."}, "notes": ["In our tests HSE06's electronic permittivity was 5% below the measured one in MnO, and 7 to 25% below PBEsol+U's in four oxides.", "By symmetry, the optical modes are 5Ag + 3B1g + 4B2g + 3B3g, seen in Raman spectra alone; 6B1u + 6B2u + 5B3u, seen in infrared spectra alone; and Au, seen in neither.", "Only a few kinds of bond are examined in naming a mode's motion, so it may also stretch others.", "The magnetic order has less symmetry than the atoms, and the modes are averaged over its domains, so any splitting that it causes is left out.", "The lines are at their harmonic, transverse frequencies. Stability away from Γ wasn't calculated. Intensities are areas, averaged over directions and for a mole of the formula as it's written. A relative one has the largest as 100, and is null where symmetry forbids the line. Brackets give the direction of the field that is absorbed. Only the main shares of the kinetic energy are given.", "The values leave out spin–orbit coupling.", "The remaining notes are on the crystal's structure and ground state.", "The gap in r²SCAN+U may be too narrow, but a U on Mo or W can also open a gap in a crystal that is really a metal.", "r²SCAN+U can choose the wrong magnetic order, or give one to a crystal that really has none.", "A U can give moments to a compound with one d electron that really has none, as it does the metal SrVO₃, and VO₂, whose ions really pair."], "structure": {"cell": {"a": 6.654, "b": 6.857, "c": 6.404}, "sites": [["In", "4k", 0, 0, 0.2505], ["Mo", "2b", 0.5, 0, 0], ["Sb", "2c", 0.5, 0, 0.5], ["O", "4g", 0.2155, 0, 0], ["O", "4h", 0.2077, 0, 0.5], ["O", "8n", 0, 0.3176, 0.2501]], "relaxed_in": "r²SCAN+U (U = 2.7 eV on Mo)", "starting_structure": "a calculated one from the Alexandria database"}, "values": {"infrared_active_lines": 17, "strongest_line_cm-1": 368, "its_intensity_km_per_mol": 4192, "total_intensity_km_per_mol": 12863, "highest_polar_longitudinal_frequency_cm-1": 833, "lines": [{"frequency_cm-1": 113, "symmetry": "B2g", "relative_intensity": null, "raman_active": true, "kinetic_energy": "In 92%"}, {"frequency_cm-1": 116, "symmetry": "B1g", "relative_intensity": null, "raman_active": true, "kinetic_energy": "O 100%"}, {"frequency_cm-1": 124, "symmetry": "B1u (∥ c)", "relative_intensity": 5, "raman_active": false, "kinetic_energy": "In 42%, Sb 28%, Mo 24%"}, {"frequency_cm-1": 145, "symmetry": "B2u (∥ b)", "relative_intensity": 0, "raman_active": false, "kinetic_energy": "Sb 54%, Mo 44%"}, {"frequency_cm-1": 145, "symmetry": "B3g", "relative_intensity": null, "raman_active": true, "kinetic_energy": "In 99%"}, {"frequency_cm-1": 201, "symmetry": "B2u (∥ b)", "relative_intensity": 17, "raman_active": false, "kinetic_energy": "O 57%, In 39%"}, {"frequency_cm-1": 209, "symmetry": "B3u (∥ a)", "relative_intensity": 30, "raman_active": false, "kinetic_energy": "In 48%, O 42%"}, {"frequency_cm-1": 226, "symmetry": "B2u (∥ b)", "relative_intensity": 1, "raman_active": false, "kinetic_energy": "O 90%"}, {"frequency_cm-1": 227, "symmetry": "B3u (∥ a)", "relative_intensity": 0, "raman_active": false, "kinetic_energy": "Mo 44%, Sb 42%"}, {"frequency_cm-1": 258, "symmetry": "Ag", "relative_intensity": null, "raman_active": true, "kinetic_energy": "In 98%"}, {"frequency_cm-1": 264, "symmetry": "B1g", "relative_intensity": null, "raman_active": true, "kinetic_energy": "O 100%"}, {"frequency_cm-1": 270, "symmetry": "B2u (∥ b)", "relative_intensity": 3, "raman_active": false, "kinetic_energy": "O 45%, Mo 27%, Sb 16%"}, {"frequency_cm-1": 301, "symmetry": "B2g", "relative_intensity": null, "raman_active": true, "kinetic_energy": "O 96%"}, {"frequency_cm-1": 304, "symmetry": "Au", "relative_intensity": null, "raman_active": false, "kinetic_energy": "O 100%"}, {"frequency_cm-1": 333, "symmetry": "B1u (∥ c)", "relative_intensity": 2, "raman_active": false, "kinetic_energy": "Sb 45%, Mo 43%"}, {"frequency_cm-1": 358, "symmetry": "B3u (∥ a)", "relative_intensity": 18, "raman_active": false, "kinetic_energy": "O 41%, Mo 29%, Sb 19%"}, {"frequency_cm-1": 368, "symmetry": "B1u (∥ c)", "relative_intensity": 100, "raman_active": false, "kinetic_energy": "O 75%", "motion": "stretches Mo–O"}, {"frequency_cm-1": 389, "symmetry": "B1g", "relative_intensity": null, "raman_active": true, "kinetic_energy": "O 100%"}, {"frequency_cm-1": 433, "symmetry": "B2g", "relative_intensity": null, "raman_active": true, "kinetic_energy": "O 100%"}, {"frequency_cm-1": 466, "symmetry": "B2u (∥ b)", "relative_intensity": 1, "raman_active": false, "kinetic_energy": "O 98%", "motion": "stretches Mo–O and Sb–O"}, {"frequency_cm-1": 474, "symmetry": "B3g", "relative_intensity": null, "raman_active": true, "kinetic_energy": "O 100%", "motion": "stretches Sb–O"}, {"frequency_cm-1": 494, "symmetry": "B3u (∥ a)", "relative_intensity": 57, "raman_active": false, "kinetic_energy": "O 90%", "motion": "stretches Mo–O"}, {"frequency_cm-1": 495, "symmetry": "B1u (∥ c)", "relative_intensity": 1, "raman_active": false, "kinetic_energy": "O 95%"}, {"frequency_cm-1": 528, "symmetry": "B2g", "relative_intensity": null, "raman_active": true, "kinetic_energy": "O 96%"}, {"frequency_cm-1": 531, "symmetry": "B3g", "relative_intensity": null, "raman_active": true, "kinetic_energy": "O 99%"}, {"frequency_cm-1": 569, "symmetry": "B2u (∥ b)", "relative_intensity": 37, "raman_active": false, "kinetic_energy": "O 87%"}, {"frequency_cm-1": 570, "symmetry": "B1u (∥ c)", "relative_intensity": 0, "raman_active": false, "kinetic_energy": "O 93%"}, {"frequency_cm-1": 570, "symmetry": "Ag", "relative_intensity": null, "raman_active": true, "kinetic_energy": "O 99%", "motion": "stretches Mo–O"}, {"frequency_cm-1": 600, "symmetry": "Ag", "relative_intensity": null, "raman_active": true, "kinetic_energy": "O 100%", "motion": "stretches Sb–O"}, {"frequency_cm-1": 660, "symmetry": "B1u (∥ c)", "relative_intensity": 0, "raman_active": false, "kinetic_energy": "O 97%", "motion": "stretches Sb–O"}, {"frequency_cm-1": 663, "symmetry": "B3u (∥ a)", "relative_intensity": 33, "raman_active": false, "kinetic_energy": "O 92%", "motion": "stretches Sb–O"}, {"frequency_cm-1": 722, "symmetry": "Ag", "relative_intensity": null, "raman_active": true, "kinetic_energy": "O 99%", "motion": "stretches Sb–O"}, {"frequency_cm-1": 785, "symmetry": "Ag", "relative_intensity": null, "raman_active": true, "kinetic_energy": "O 100%", "motion": "stretches Mo–O"}]}, "ground_state": {"method": "r²SCAN+U", "program": "dft", "energy_above_hull_meV_per_atom": 6, "magnetic_order": "antiferromagnetic"}, "notes_on_the_results": {"notes": ["The Born charges, as means over directions and each element's atoms, are 3.87 for In, 6.44 for Mo, 4.82 for Sb and −2.37 for O. A line's dipole needn't follow from the mean Born charges, since their principal values run from 4.02 to 8.12 for Mo, from 3.10 to 6.56 for Sb and from −5.15 to −1.22 for O."]}, "run_times": {"this_property": ["r²SCAN+U finite-difference Γ-point phonons with their ground state (24 atoms, 54 k-points, spin-polarised): 3.6 min on 16 vCPUs (AMD EPYC).", "r²SCAN+U single point with Berry-phase polarisation, 22 runs (24 atoms, 96 k-points, spin-polarised): 17 to 44 s each on 16 vCPUs (AMD EPYC), summing to 12 min.", "HSE06 single point (24 atoms, 16 k-points, spin-polarised): 1.8 min on 16 vCPUs (AMD EPYC).", "HSE06 DFPT permittivity and Born charges with their ground state (24 atoms, 16 k-points, further k-points of its own for the field's response, spin-polarised): 4.8 min on 32 vCPUs (AMD EPYC).", "Together these used 7.3 vCPU-hours."]}}